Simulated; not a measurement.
{"series": "Al(iPr-amd)* → Al* + iPr-amd* (iPr-amd is N,N'-diisopropylacetamidinate, C8H17N2), on the clean faces of conductors", "what_changes": "the face", "about": "These values are gathered from the members' own records, and the series may have further members that aren't given here. A pair of members is compared in the methods that have both. The methods disagree on it if two put it in opposite orders, each by more than any stated margin, and it's otherwise too close to tell if one is within that margin. Signs are counted likewise. A percentage is null where the mean size is within the margin. Agreement between methods doesn't show that they're right.", "quantities": [{"quantity": "the reaction's energy, in eV", "methods_and_checks": ["Plane-wave PAW DFT. rev-vdW-DF2 made the structures and vibrations, from starts that learned potentials proposed, and r²SCAN+rVV10, optB88-vdW and RPBE are single points on those structures. optB88-vdW is close kin to rev-vdW-DF2, so their agreement shows little, and RPBE has no dispersion, so it binds large fragments too weakly. A star marks what is adsorbed. Each fragment is alone in its cell on a clean face, where a film that grows is crowded and rough. Energies are electronic, with no zero-point energy unless they say so. Against 9 binding energies of H, O and small molecules on Ru, Rh and Ir, derived from measurements, the mean absolute error was 0.33 eV (29% of the mean size) in rev-vdW-DF2, 0.49 (43%) in r²SCAN+rVV10, 0.33 (29%) in optB88-vdW and 0.29 (25%) in RPBE. In rev-vdW-DF2, all of them were too strong. RPBE's error is mostly that of NH₃ and two alkanes, which it binds too weakly or not at all. In rev-vdW-DF2, 7 differences between them of over 0.2 eV (0.61 on average) were 25% off, and 100% had the right sign. So rev-vdW-DF2 missed our pass mark (0.2 eV and 25%, with differences under 50% off and 85% right in sign). Trends between faces are barely tested. No measured case had a halogen, a precursor or a large ligand, or was on Mo or a compound. In all 26 whole reactions that were checked against tabulated enthalpies (of metal halides, carbonyls and RuO₄), all four methods put the way from the gaseous precursor to the film too far uphill, by a mean 1.6 to 1.9 eV a molecule (47% to 57% of the mean size). Their spread doesn't show this error, and how it's shared among the steps is unknown."], "members": [{"member": "Co(0001)", "rev-vdW-DF2": 1.08, "r²SCAN+rVV10": 1.16, "optB88-vdW": 1.17, "RPBE": 2.27}, {"member": "CoAl(110)", "rev-vdW-DF2": 0.89, "r²SCAN+rVV10": 0.9, "optB88-vdW": 1.03, "RPBE": 2.12}, {"member": "Cu(111)", "rev-vdW-DF2": 1.78, "r²SCAN+rVV10": 1.8, "optB88-vdW": 1.81, "RPBE": 2.51}, {"member": "NiAl(100)", "rev-vdW-DF2": -0.66, "r²SCAN+rVV10": -0.7, "optB88-vdW": -0.67, "RPBE": -1.21}, {"member": "NiAl(110)", "rev-vdW-DF2": 1.29, "r²SCAN+rVV10": 1.51, "optB88-vdW": 1.28, "RPBE": 2.06}, {"member": "Ni₂Al₃(10-11)", "rev-vdW-DF2": -0.63, "r²SCAN+rVV10": -0.72, "optB88-vdW": -0.61, "RPBE": -1.14}, {"member": "η₂-CuAl(001)", "rev-vdW-DF2": -0.44, "r²SCAN+rVV10": -0.37, "optB88-vdW": -0.51, "RPBE": -0.43}, {"member": "θ-CuAl₂(001)", "rev-vdW-DF2": -0.33, "r²SCAN+rVV10": -0.2, "optB88-vdW": -0.37, "RPBE": -0.84}, {"member": "θ-CuAl₂(101)", "rev-vdW-DF2": 0.13, "r²SCAN+rVV10": 0.01, "optB88-vdW": 0.17, "RPBE": 0.71}], "agreement": {"margin": 0.05, "all methods but RPBE": {"on_each_member's_sign": {"agree": 8, "disagree": 0, "too_close_to_tell": 1}, "on_each_pair's_order": {"agree": 35, "disagree": 0, "too_close_to_tell": 1}}, "all methods": {"on_each_member's_sign": {"agree": 8, "disagree": 0, "too_close_to_tell": 1}, "on_each_pair's_order": {"agree": 32, "disagree": 3, "too_close_to_tell": 1}}, "r²SCAN+rVV10 against rev-vdW-DF2": {"on_each_member's_sign": {"agree": 8, "disagree": 0, "too_close_to_tell": 1}, "on_each_pair's_order": {"agree": 35, "disagree": 0, "too_close_to_tell": 1}, "mean_difference": 0.0311, "mean_absolute_difference_as_percent_of_the_mean_size": 10.8, "mean_absolute_difference_in_changes_between_members_as_percent_of_their_mean_size": 11.7}, "optB88-vdW against rev-vdW-DF2": {"on_each_member's_sign": {"agree": 9, "disagree": 0}, "on_each_pair's_order": {"agree": 35, "disagree": 0, "too_close_to_tell": 1}, "mean_difference": 0.0211, "mean_absolute_difference_as_percent_of_the_mean_size": 6.2, "mean_absolute_difference_in_changes_between_members_as_percent_of_their_mean_size": 6.9}, "RPBE against rev-vdW-DF2": {"on_each_member's_sign": {"agree": 9, "disagree": 0}, "on_each_pair's_order": {"agree": 32, "disagree": 3, "too_close_to_tell": 1}, "mean_difference": 0.327, "mean_absolute_difference_as_percent_of_the_mean_size": 84.1, "mean_absolute_difference_in_changes_between_members_as_percent_of_their_mean_size": 78.4}}}, {"quantity": "the barrier, as the rise from the reactants to the highest of them, the top and the products, in eV", "methods_and_checks": ["Plane-wave PAW DFT. rev-vdW-DF2 made the structures and vibrations, from starts that learned potentials proposed, and r²SCAN+rVV10, optB88-vdW and RPBE are single points on those structures. optB88-vdW is close kin to rev-vdW-DF2, so their agreement shows little, and RPBE has no dispersion, so it binds large fragments too weakly. A star marks what is adsorbed. Each fragment is alone in its cell on a clean face, where a film that grows is crowded and rough. Energies are electronic, with no zero-point energy unless they say so. Against 15 barriers of small molecules on Ru, Rh, Ir and NiAl, derived from measurements (three are those of functionals that match molecular beams, one of them RPBE), the mean absolute error was 0.41 eV (46% of the mean size) in rev-vdW-DF2, 0.50 (55%) in r²SCAN+rVV10, 0.35 (39%) in optB88-vdW and 0.16 (18%) in RPBE. On average rev-vdW-DF2 put the 7 from the gas 0.56 eV (77%) too low, the 5 splittings on the surface 0.29 eV (31%) too low and the 3 recombinations 0.28 eV (22%) too high. In rev-vdW-DF2, 29 differences between them of over 0.2 eV (0.87 on average) were 58% off, and 86% had the right sign. So rev-vdW-DF2 missed our pass mark (0.2 eV and 25%, with differences under 50% off and 85% right in sign). RPBE met it. Trends between faces are barely tested. No measured case had a halogen, a precursor or a large ligand, or was on Mo or a silicide. In all 26 whole reactions that were checked against tabulated enthalpies (of metal halides, carbonyls and RuO₄), all four methods put the way from the gaseous precursor to the film too far uphill, by a mean 1.6 to 1.9 eV a molecule (47% to 57% of the mean size). Their spread doesn't show this error, and how it's shared among the steps is unknown."], "members": [{"member": "Co(0001)", "rev-vdW-DF2": 1.47, "r²SCAN+rVV10": 1.69, "optB88-vdW": 1.52, "RPBE": 2.67}, {"member": "CoAl(110)", "note": "The top had the program's warning on its electronic state: unconfirmed nonmagnetic state.", "r²SCAN+rVV10": 2.15, "optB88-vdW": 2.07, "RPBE": 2.94}, {"member": "Cu(111)", "rev-vdW-DF2": 1.91, "r²SCAN+rVV10": 1.93, "optB88-vdW": 1.92, "RPBE": 2.74}, {"member": "NiAl(100)", "rev-vdW-DF2": 0.63, "r²SCAN+rVV10": 0.72, "optB88-vdW": 0.66, "RPBE": 0.25}, {"member": "NiAl(110)", "rev-vdW-DF2": 2.07, "r²SCAN+rVV10": 2.4, "optB88-vdW": 2.07, "RPBE": 3.01}, {"member": "Ni₂Al₃(10-11)", "rev-vdW-DF2": 0.83, "r²SCAN+rVV10": 0.95, "optB88-vdW": 0.88, "RPBE": 0.6}, {"member": "η₂-CuAl(001)", "rev-vdW-DF2": 0.63, "r²SCAN+rVV10": 0.8, "optB88-vdW": 0.6, "RPBE": 0.86}, {"member": "θ-CuAl₂(001)", "note": "On the lowest proposed path DFT found no saddle, and its start relaxed straight to the products. ", "r²SCAN+rVV10": 0.57, "optB88-vdW": 0.39, "RPBE": 0.08}, {"member": "θ-CuAl₂(101)", "note": "On a rigid slab the saddle has no imaginary mode, so its lowest one is left out of the rates. The top moves an atom of the slab by 0.77 Å, so it doesn't simply lie on the face as that was cut.", "rev-vdW-DF2": 0.57, "r²SCAN+rVV10": 0.71, "optB88-vdW": 0.54, "RPBE": 0.82}]}]}